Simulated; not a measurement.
{"formula": "HoWC2", "space_group": "Pnma", "property": "plasma frequency and Fermi velocity", "method": {"name": "r²SCAN", "program": "Our DFT code and BoltzTraP2 26.3.1", "known_error": "In our tests on 28 metals, its plasma frequencies missed the measured ones by 13% in the median and were mostly too high, most of all in the magnets Fe and FeSn, at 1.7 and 2.6 times the measured."}, "notes": ["BoltzTraP2 interpolated the bands from 1190 irreducible k-points. The sums over the Fermi surface are at 300 K, without spin–orbit coupling. The plasma frequency is Drude's, unscreened. All electrons are taken to have one mean free path λ, which isn't calculated. Correlations that make electrons heavier are left out.", "The remaining notes are on the crystal's structure and ground state.", "Ho is calculated as trivalent, with its 4f electrons held in the core, so their moment and levels are left out. Its PAW file is pslibrary's, regenerated with an added f projector that was set by agreement with VASP.", "The ground state's values with spin–orbit coupling are our DFT code's without it, plus the changes that VASP finds in r²SCAN, since our DFT code can't add it with our PAW files that hold 4f electrons in the core."], "values": {"plasma_frequency_eV": 3.3, "rms_fermi_velocity_1e5_m_per_s": 4.44, "resistivity_times_mean_free_path_1e-16_ohm_m2": 21.6, "lowest_plasma_frequency_eV": 2.54, "highest_plasma_frequency_eV": 3.86, "resistivity_times_mean_free_path_along_best_axis_1e-16_ohm_m2": 16.9, "resistivity_times_mean_free_path_along_worst_axis_1e-16_ohm_m2": 32.0}, "structure": {"cell": {"a": 5.698, "b": 3.353, "c": 10.743}, "sites": [["Ho", "4c", 0.0866, 0.25, 0.1372], ["W", "4c", 0.402, 0.25, 0.889], ["C", "4c", 0.1589, 0.25, 0.7529], ["C", "4c", 0.2239, 0.25, 0.4838]], "relaxed_in": "r²SCAN", "starting_structure": "a calculated one from the Materials Project"}, "ground_state": {"method": "r²SCAN", "program": "our DFT code", "energy_above_hull_meV_per_atom": 0, "magnetic_order_without_4f_moments": "none"}, "notes_on_the_results": {"notes": ["The plasma frequency is 3.86 eV along b, 3.35 along c and 2.54 along a, with a root mean square of 3.30. On their own k-mesh, these sums have 0.27 states per eV and atom at the Fermi level.", "The resistivity times λ is 16.9 × 10⁻¹⁶ Ω m² along b, 20.5 along c and 32.0 along a, with a harmonic mean of 21.6."]}, "run_times": {"this_property": ["Our DFT code, r²SCAN single point with band energies, 7 runs (16 atoms, 240 k-points): from 14 s (bands at 192 k-points) to 37 s (bands at 1,190 k-points) on 16 vCPUs (AMD EPYC), summing to 2.5 min.", "BoltzTraP2, band interpolation and Boltzmann transport, 4 runs (16 atoms, 5 bands): from 3 s (78 irreducible k-points) to 10 s (1,190 irreducible k-points) on 4 vCPUs (AMD EPYC), summing to 23 s.", "Together these used 41 vCPU-minutes."]}}